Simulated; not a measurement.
{"formula": "ScV2O6", "space_group": "Cm", "property": "lattice thermal conductivity", "of": {"temperature_K": 300}, "method": {"name": "the phonons' Boltzmann equation with three-phonon, four-phonon and isotope scattering but none by spins, and wave-like tunnelling between branches, on forces from r²SCAN+U", "program": "The DFT code, phono3py 4.13 and FourPhonon 1.3, with our own scripts for the force constants", "known_error": "In our test of r²SCAN near 300 K on 7 crystals with such strongly damped phonons, it was typically a factor of 1.4 from the measured value, and mostly too low. None of those was a metal or a magnet, or held hydrogen."}, "notes": ["Those differ slightly, which adds to the error of any difference between the runs, and can by itself fail a check.", "The crystal is taken as perfectly ordered, and any mixing of its elements on one kind of site, as in a solid solution, would usually lower the conductivity, and greatly if their masses differ widely.", "The conductivity is a mean over directions, for the perfect lattice as it is at 0 K, whether or not that survives to this temperature.", "The force constants were fitted to the forces in 144 randomly displaced supercells, with Born charges found by perturbation theory with PBEsol+U, on the crystal as relaxed in that, with a U of 2.4 eV on V.", "The forces are those of the ferromagnetic state that was calculated, at 0 K. Heat that the spins carry is left out, and so is their scattering of phonons. That scattering would lower the lattice's part, above all where the spins are disordered. In our test at 300 K, MnF₂, MnO and MnTe, and NiO and Fe₂O₃ with a U, came out at 0.7 to 1.4 times their measured conductivities, but Cr₂O₃ at 3.4 times.", "The strongest bonds set the cubic forces' share, which says little of a loosely held atom.", "The carriers' medians are weighted by the heat that each mode carries, and that of the free path needn't be the product of the other two. These medians follow whichever modes still carry the heat, so more scattering can raise them.", "The carriers' speed along a direction is only its part that way, and the figures that name no direction are of the mean.", "Branches are counted from the lowest at each wavevector.", "The phonons' mesh has 1,050 wavevectors, and a listed mode's share of the heat is that of all its equivalent wavevectors together. The modes nearest Γ also stand for the longer waves that the mesh misses, so their shares, and those of the lowest frequencies, depend on the mesh.", "Tunnelling between branches is in the conductivity, and is left out of the shares of the heat and of the medians.", "The grains' walls are taken to scatter every phonon. The values by axis within one grain have the bulk crystal's tunnelling.", "An element's sites are numbered in the order in which the structure lists them.", "The heat capacity and the diffusivity too are the vibrations' alone.", "Wavevectors q are in the reciprocal axes of the conventional cell.", "The remaining notes are on the crystal's structure and ground state.", "r²SCAN+U can choose the wrong magnetic order, or give one to a crystal that really has none.", "A U can give moments to a compound with one d electron that really has none, as it does the metal SrVO₃, and VO₂, whose ions really pair."], "caution": "Some of these results are doubtful; see the notes after them.", "values": {"conductivity_W_per_m_K": 2.8, "conductivity_by_axis_W_per_m_K": {"a": 2.3, "b": 3.5, "c": 3.0}, "principal_conductivities_W_per_m_K": [1.5, 3.4, 3.5], "isotopically_pure_conductivity_W_per_m_K": 2.8, "conductivity_in_100_nm_grains_W_per_m_K": 2.5, "conductivity_by_axis_within_one_100_nm_grain_W_per_m_K": {"a": 1.9, "b": 3.2, "c": 2.5}, "frequency_below_which_heat_is_carried_in_100_nm_grains_cm-1": {"50%": 93, "90%": 537}, "percent_of_heat_by_the_lowest_three_branches_in_100_nm_grains": 59, "lattice_thermal_diffusivity_mm2_per_s": 1.2, "isochoric_heat_capacity_MJ_per_m3_K": 2.27, "heat_carriers": {"median_free_path_nm": 6.7, "median_speed_km_per_s": 3.3, "median_lifetime_ps": 1.9, "percent_of_heat_capacity_that_carries_half_the_heat": 2.0}, "heat_carriers_along_the_best_direction": {"median_speed_km_per_s": 2.6, "median_lifetime_ps": 1.2, "percent_of_heat_capacity_that_carries_half_the_heat": 2.2}, "heat_carriers_along_the_worst_direction": {"median_speed_km_per_s": 1.8, "median_lifetime_ps": 2.4, "percent_of_heat_capacity_that_carries_half_the_heat": 0.91}, "frequency_below_which_heat_is_carried_cm-1": {"50%": 81, "90%": 439}, "percent_of_heat_by_frequency_cm-1": {"0 to 100": 59, "100 to 200": 15, "200 to 300": 8, "300 to 400": 7, "400 to 500": 2, "500 to 600": 1, "600 to 700": 3, "700 to 800": 1, "over 800": 4}, "percent_of_heat_by_branch": {"1": 20, "2": 24, "3": 21, "4": 3, "5": 3, "6": 2, "7 to 27": 28}, "modes_that_carry_the_most_heat": [{"branch": 2, "at": "q = (1/5, 1/15, 0)", "equivalent_wavevectors": 4, "frequency_cm-1": 36, "speed_km_per_s": 5.2, "lifetime_ps": 14, "percent_of_heat": 3.1}, {"branch": 3, "at": "q = (1/5, 0, 0)", "equivalent_wavevectors": 2, "frequency_cm-1": 30, "speed_km_per_s": 6.0, "lifetime_ps": 16, "percent_of_heat": 3.0}, {"branch": 1, "at": "q = (0, 1/15, 0)", "equivalent_wavevectors": 2, "frequency_cm-1": 19, "speed_km_per_s": 3.3, "lifetime_ps": 52, "percent_of_heat": 2.8}, {"branch": 3, "at": "q = (0, 0, 1/7)", "equivalent_wavevectors": 2, "frequency_cm-1": 42, "speed_km_per_s": 5.9, "lifetime_ps": 11, "percent_of_heat": 1.9}, {"branch": 2, "at": "q = (1/5, 0, −1/7)", "equivalent_wavevectors": 2, "frequency_cm-1": 28, "speed_km_per_s": 3.4, "lifetime_ps": 26, "percent_of_heat": 1.5}, {"branch": 3, "at": "q = (1/5, 1/15, −1/7)", "equivalent_wavevectors": 4, "frequency_cm-1": 67, "speed_km_per_s": 5.7, "lifetime_ps": 4.5, "percent_of_heat": 1.2}, {"branch": 2, "at": "q = (0, 1/15, 1/7)", "equivalent_wavevectors": 4, "frequency_cm-1": 36, "speed_km_per_s": 4.1, "lifetime_ps": 7.3, "percent_of_heat": 1.1}, {"branch": 3, "at": "q = (0, 1/15, 0)", "equivalent_wavevectors": 2, "frequency_cm-1": 41, "speed_km_per_s": 5.7, "lifetime_ps": 6.7, "percent_of_heat": 1.1}], "heat_capacity_weighted_anharmonic_linewidth_percent_of_frequency": 4.2, "cubic_forces_at_classical_thermal_displacements_percent_of_harmonic": 16, "four_phonon_percent_of_heat_carrying_phonons_scattering": 13, "tunnelling_percent_of_conductivity": 16}, "structure": {"cell": {"a": 10.079, "b": 3.489, "c": 6.944, "beta": 100}, "sites": [["Sc", "2a", 0, 0, 0], ["V", "2a", 0.2389, 0, 0.6654], ["V", "2a", 0.7427, 0, 0.3028], ["O", "2a", 0.0962, 0, 0.7479], ["O", "2a", 0.1959, 0, 0.3747], ["O", "2a", 0.3692, 0, 0.8594], ["O", "2a", 0.6008, 0, 0.0918], ["O", "2a", 0.7718, 0, 0.5945], ["O", "2a", 0.8866, 0, 0.2184]], "relaxed_in": "r²SCAN+U (U = 1 eV on V)", "starting_structure": "a calculated one from the Alexandria database"}, "ground_state": {"method": "r²SCAN+U", "program": "dft", "energy_above_hull_meV_per_atom": 56, "magnetic_order": "ferromagnetic", "kind_of_order_is_decided_in_this_method": false}, "notes_on_the_results": {"notes": ["The direction of the lowest principal value lies 29° from the normal to b and c.", "The conductivity would be 14% higher without four-phonon scattering, and 1% lower in the relaxation-time approximation.", "Our own correction for the longest sound waves, which phono3py's mesh samples poorly, gives 9% of the conductivity.", "Tunnelling isn't calculated again for the mean values without four-phonon scattering, with one isotope of each element and in grains, but is held at 0.45 W/(m K).", "By the fitted force constants, the lowest optical mode at Γ is 116 cm⁻¹, with 71% of its kinetic energy on O (18% on O1 and 17% on O3) and 27% on V (15% on V1 and 12% on V2); and the lowest mode of the waves that double the cell, at q = (0, 0, 1/2), is 55 cm⁻¹, moving the atoms mostly along a, with 45% of its kinetic energy on O (10% on O1), 36% on V (19% on V1 and 17% on V2) and 20% on Sc.", "At 300 K its phonons are strongly damped. Heat then also shifts their frequencies, which is left out, and can change the value by a third or more.", "A separate calculation of its harmonic spectrum, by frozen waves, found no imaginary mode at its own wavevectors.", "The remaining notes are on the crystal's structure and ground state.", "The magnetic order is undecided, since the lowest states are too close to rank with confidence."]}, "run_times": {"this_property": ["Drawing of randomly displaced supercells: 2 s on 4 vCPUs (AMD EPYC).", "r²SCAN+U single point, 109 runs (spin-polarised): from 18 s (27 atoms, 18 k-points) to 7.8 min (45 atoms, 3×3×3 k-mesh) on 4 vCPUs, summing to 2.5 h.", "r²SCAN+U single point, 36 runs (spin-polarised): from 10 s (27 atoms, 18 k-points) to 53 s (45 atoms, 15 k-points) on 16 vCPUs, summing to 14 min.", "r²SCAN+U single point, 5 runs (45 atoms, 18 k-points, spin-polarised): 4 s each on one H100 GPU, summing to 20 s.", "r²SCAN+U single point, 5 runs (spin-polarised): from 2.4 min (45 atoms, 2×2×2 k-mesh) to 8.8 min (27 atoms, 20 k-points) on 4 vCPUs, summing to 23 min.", "r²SCAN+U single point (45 atoms, 18 k-points, spin-polarised): 10 s on one H100 GPU.", "r²SCAN+U single point, 6 runs (spin-polarised): from 27 s (36 atoms, 15 k-points) to 2.4 min (36 atoms, 12 k-points) on 16 vCPUs, summing to 6.7 min.", "PBEsol+U single point, 5 runs (9 atoms, spin-polarised): from 10 s (80 k-points) to 19 s (384 k-points) on 4 vCPUs, summing to 63 s.", "PBEsol+U search for the lowest filling of the orbitals, 2 runs (9 atoms, 30 k-points, spin-polarised, light settings): 5 s each on 4 vCPUs (Intel Xeon 6975P-C).", "PBEsol+U relaxation (9 atoms, 162 k-points, spin-polarised, 11 steps): 34 s on 4 vCPUs (AMD EPYC 9R45).", "PBEsol+U single point with band energies, 2 runs (9 atoms, 384 k-points, spin-polarised): 19 s (bands at 15 k-points) and 65 s (bands at 264 k-points) on 4 vCPUs (Intel Xeon 6975P-C).", "PBEsol+U DFPT permittivity and Born charges with their ground state (9 atoms, 384 k-points, 384-point k-mesh for the field's response in a reduced basis, 960-point k-mesh for the sum of the electric susceptibility, spin-polarised): 6.1 min on 16 vCPUs (Intel Xeon).", "phono3py and FourPhonon, phonon Boltzmann transport with three-phonon scattering and randomly sampled four-phonon processes, after a fit of force constants to given forces (9 atoms, 1,050 three-phonon q-points): 5.5 min on 16 vCPUs (AMD EPYC).", "Together these used 20 vCPU-hours and 31 s of an H100."]}}